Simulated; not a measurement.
{"formula": "BaPt2Al5", "space_group": "Immm", "property": "electron–phonon coupling and superconductivity", "method": {"name": "Harmonic phonons and their coupling to the electrons by linear response in r²SCAN, without spin–orbit coupling, and then the isotropic Eliashberg equations, with an assumed μ* of 0.13, the conventional value (arXiv:cond-mat/9604124), which we take at the phonons' root mean square energy", "program": "dft", "known_error": "In our tests on 39 superconductors it gave 0.3 to 5.5 times the measured transition temperature, and typically 1.3 times, on 20 its λ was typically 1.5 times the value inferred from experiment, and a few metals that hardly superconduct, or don't, got transitions of up to 12 K."}, "notes": ["The mesh of phonons stands for a supercell 11 Å wide. The electrons' smearing of 0.4 eV, with which the phonons were calculated, can hide a weak charge-density wave. For the sums over the Fermi surface, the phonons and their coupling were interpolated onto a much denser mesh.", "Spin–orbit coupling is left out, which may matter with Pt.", "Our own script gets the gap at 0 K, which is Δ and not 2Δ, from the isotropic transition by Mitrović's fit, the coherence length from that gap, and the penetration depth from λ and the plasma energy, as means over directions for a crystal without defects."], "caution": "Some of these results are doubtful; see the notes after them.", "values": {"electron_phonon_coupling_lambda": 0.63, "lambda_by_the_element_that_moves": {"Ba": 0.07, "Pt": 0.16, "Al": 0.4}, "three_lowest_branches_share_of_lambda_percent": 48, "most_strongly_coupled_share_of_the_zone_that_gives_half_of_lambda_percent": 43, "superconducting_temperature_K": 2.0, "superconducting_temperature_at_other_mu_star_K": {"0.10": 2.9, "0.16": 1.3}, "superconducting_temperature_anisotropic_K": 2.6, "superconducting_temperature_by_mcmillans_formula_K": 2.3, "superconducting_temperature_by_allen_and_dynes_formula_K": 2.4, "superconducting_gap_meV": 0.31, "gap_spread_percent": 100, "london_penetration_depth_nm": 53, "coherence_length_nm": 330, "sommerfeld_coefficient_with_phonon_enhancement_mJ_per_K2_per_mol_of_formula_units": 8.7, "states_of_both_spins_at_fermi_level_per_eV_per_atom": 0.28, "plasma_energy_eV": 4.7, "root_mean_square_fermi_speed_1e6_m_per_s": 0.78, "coupling_weighted_logarithmic_mean_phonon_energy_meV": 11, "coupling_weighted_root_mean_square_phonon_energy_meV": 16, "lambda_times_mean_square_phonon_energy_meV2": 170, "phonon_energy_below_which_half_of_lambda_lies_meV": 9.0, "highest_phonon_energy_meV": 57}, "structure": {"cell": {"a": 4.209, "b": 7.301, "c": 10.401}, "sites": [["Ba", "2a", 0, 0, 0], ["Pt", "4j", 0.5, 0, 0.2713], ["Al", "2d", 0.5, 0, 0.5], ["Al", "8l", 0, 0.1888, 0.3355]], "relaxed_in": "r²SCAN", "starting_structure": "a calculated one from the Open Quantum Materials Database"}, "ground_state": {"method": "r²SCAN", "program": "dft", "energy_above_hull_meV_per_atom": 0, "magnetic_order": "none"}, "notes_on_the_results": {"notes": ["The anisotropic transition temperature is from equations that let the gap vary over the Fermi surface, and follow the density of states away from the Fermi level. At a quarter of that temperature, the middle 90% of the states at the Fermi level have gaps of 0.15 to 0.50 meV, a spread of 101% of their mean.", "With an eighth of the points on the mesh for the Fermi surface, λ comes out within 1%, and the transition within 0.1 K. The full mesh's density of states is within 3% of the converged one. The phonons' own mesh wasn't refined. At q = (0, 0.5, 0.5) and q = (0.5, 0.5, 0) in the reciprocal axes of the cell that is given, where a distortion would double the primitive cell, the phonons are merely interpolated, so an instability there could be missed."]}, "run_times": {"this_property": ["r²SCAN single point, 2 runs (8 atoms): 6 s (72 k-points) and 20 s (540 k-points) on 4 vCPUs (Intel Xeon).", "r²SCAN relaxation (8 atoms, 288 k-points, 5 steps): 11 s on 16 vCPUs (Intel Xeon).", "r²SCAN DFPT electron–phonon coupling with its ground state, Boltzmann resistivity and Eliashberg equations (8 atoms, 432 k-points, 16-point q-mesh, 8,192-point fine k- and q-mesh): 53 min on 60 vCPUs (Intel Xeon).", "Together these used 53 vCPU-hours."]}}